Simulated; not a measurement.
{"title": "N (adatom) + Sb (top layer) → N (top layer) + Sb (adatom), on Si(001)-2×1, with its top layer of Sb, with its path", "sort": "an adatom's exchange into the top layer", "process": "epitaxy on Si from the vapour, or its doping, pretreatment or contamination", "equation": "N (adatom) + Sb (top layer) → N (top layer) + Sb (adatom)", "surface": "Si(001)-2×1, with its top layer of Sb: rows of dimers, eight to a cell. It is clean. Before the step it holds one adatom, in the lowest place that was found outside the top layer. The displaced atom ends wherever the lowest path that was found leaves it, which needn't be its own lowest place.", "series": [{"series": "an adatom's exchange into the top layer, as the dopant changes (crystal: Si; face: (001)-2×1; cover: none; top layers: with its top layer of Sb)", "what_changes": "the dopant", "here": "N"}, {"series": "an adatom's exchange into the top layer, as the top layers change (dopant: N; crystal: Si; face: (001)-2×1; cover: none)", "what_changes": "the top layers", "here": "with its top layer of Sb"}], "method": {"slab": "The slab has 7 atomic layers, and was built at the bulk's r²SCAN+rVV10 lattice constants. Its lowest two layers are held, as is the underside's ending of H. The top's reconstruction and cover were chosen, and weren't tested against others. For this record DFT relaxed all but the 64 held atoms of the slab's 145 (Si₉₆Sb₁₆NH₃₂), in a periodic cell of 15.37 by 15.37 Å at 90° (2.36 nm²) that is 22.5 Å high.", "dft": "Plane-wave PAW DFT in our DFT code, with a cutoff of 510 eV (around which the plane waves fade out), the single k-point (0.25, 0.25), Gaussian smearing of 0.02 eV and a dipole correction. Structures were converged on r²SCAN+rVV10's own forces, to 0.03 eV/Å unless a doubt says otherwise, by our optimiser, in which a learned potential only chooses the next point. Each energy is then a single point with a search for lower electronic states, magnetic ones included. The values in HSE06-D3(BJ), rev-vdW-DF2 and RPBE are such single points on r²SCAN+rVV10's structures, and not those methods' own minima or saddles. RPBE has no dispersion term, so can put a state that dispersion binds, as it does a large adsorbed molecule, far too high.", "search": "Paths were searched with the potential PET-MAD (PET-MAD-S 1.6, learned from r²SCAN without spin), with D3(BJ) added. It relaxed 30 chains of images to 6 given ends, and found 30 paths, repeats included. 3 of the lowest paths were then tried in DFT. The record gives one that runs downhill from the gas if there is one, and otherwise the lowest, preferring those without side reactions. Each saddle has a negative curvature in DFT, and was followed down on both sides. A lower path, or another reaction altogether, may exist.", "zero_point_terms": "They are harmonic, from the vibrations of 5 atoms at and around the reacting bonds, with all the others held. Each is for r²SCAN+rVV10's own states, and needn't suit a method whose value is between others.", "warnings": "The optimiser's points go through the program's interface for dynamics, which can warn of a trajectory's energy whenever the search jumps to an unrelated structure. A real change of electronic state at a given structure shows against its single point, and is then listed as a doubt."}, "known_errors": ["This sort of step hasn't been checked against measurements. Where 17 of our saddles' energies from the gas were set against experiments, mostly for small molecules on silicon and metals, r²SCAN+rVV10 was off by 0.38 eV on average (70% of their mean size), and too low in 16. On the same structures the error was 0.30 eV (55%) in rev-vdW-DF2, 0.28 eV (51%) in RPBE.", "In 94 random steps of this kind, a second search with two to four times the tries found a path more than 0.1 eV lower, or one with no barrier, in 6, where barriers averaged 1.0 eV. Six slower ones hadn't ended, and neither search can find a mechanism that wasn't among its routes.", "On our structures, mostly of non-metals, VASP's single points repeated 133 of r²SCAN+rVV10's barriers to 0.008 eV on average (1% of their mean size), and 159 reaction energies to 0.012 eV (1%). A finer k-mesh moved such values by under 0.01 eV on average (under 1%), and by 0.17 eV at most.", "Energies are electronic ones, extrapolated to no smearing, with no zero-point, thermal or entropy terms and no spin–orbit coupling. They hold for this slab and coverage, and the slab's size wasn't varied for this case."], "reacting_bonds": {"site_and_mechanism": "the N adatom takes a top Sb atom's place, and pushes it out onto the surface"}, "outcome": "4 saddles were found on the path.", "values": [{"quantity": "barrier", "definition": "The energy of saddle 2 less that of intermediate 1. It's the path's largest rise from a minimum to a later saddle.", "eV": {"r²SCAN+rVV10": 0.59, "HSE06-D3(BJ)": 0.68, "rev-vdW-DF2": 0.52, "RPBE": 0.43}, "agreement": "The slab's 3 methods with dispersion span 0.16 eV, or 27% of r²SCAN+rVV10's value.", "zero_point_term_to_add_eV": {"r²SCAN+rVV10": -0.02}}, {"quantity": "reverse barrier", "definition": "The energy of saddle 1 less that of the path's end. It's the largest such rise on the way back from the path's end.", "eV": {"r²SCAN+rVV10": 2.5, "HSE06-D3(BJ)": 2.49, "rev-vdW-DF2": 2.38, "RPBE": 2.41}, "agreement": "The slab's 3 methods with dispersion span 0.12 eV, or 5% of r²SCAN+rVV10's value.", "zero_point_term_to_add_eV": {"r²SCAN+rVV10": -0.05}}, {"quantity": "reaction energy", "definition": "The energy of the path's end less that of the surface before the step. It's negative where the step releases energy. The product is the minimum in which this path ends, and may not be the lowest.", "eV": {"r²SCAN+rVV10": -2.23, "HSE06-D3(BJ)": -2.2, "rev-vdW-DF2": -2.2, "RPBE": -2.17}, "agreement": "The slab's 3 methods with dispersion agree on the sign, and span 0.03 eV, or 1% of r²SCAN+rVV10's value. RPBE, without dispersion, has the same sign as r²SCAN+rVV10.", "zero_point_term_to_add_eV": {"r²SCAN+rVV10": 0.03}}], "rate_constants": {"about": "log₁₀ of rates in s⁻¹ over one saddle at one site, by harmonic transition-state theory. Each takes its method's energies, and r²SCAN+rVV10's quantum vibrations of the atoms that the zero-point terms cover, with those under 50 cm⁻¹ raised to that. The spread is that of the methods with dispersion. It isn't the whole error, since tunnelling, other paths, anharmonic motion and the other atoms' entropy are left out. None is given where a barrier is too low for the theory, or from a molecule that the method binds by under 3kT. They haven't been checked against measurements, and aren't rates of growth or etching.", "tables": [{"of": "From intermediate 1 over saddle 2.", "rates": [{"celsius": 400, "log10_per_second": {"r²SCAN+rVV10": 8.2, "HSE06-D3(BJ)": 7.6, "rev-vdW-DF2": 8.8, "RPBE": 9.4}, "spread_in_decades": 1.2}, {"celsius": 600, "log10_per_second": {"r²SCAN+rVV10": 9.3, "HSE06-D3(BJ)": 8.7, "rev-vdW-DF2": 9.6, "RPBE": 10.1}, "spread_in_decades": 0.9}, {"celsius": 800, "log10_per_second": {"r²SCAN+rVV10": 9.9, "HSE06-D3(BJ)": 9.5, "rev-vdW-DF2": 10.2, "RPBE": 10.6}, "spread_in_decades": 0.7}, {"celsius": 1000, "log10_per_second": {"r²SCAN+rVV10": 10.3, "HSE06-D3(BJ)": 10.0, "rev-vdW-DF2": 10.6, "RPBE": 10.9}, "spread_in_decades": 0.6}]}, {"of": "Backwards from the path's end over saddle 1.", "rates": [{"celsius": 400, "log10_per_second": {"r²SCAN+rVV10": -5.7, "HSE06-D3(BJ)": -5.7, "rev-vdW-DF2": -4.8, "RPBE": -5.0}, "spread_in_decades": 0.9}, {"celsius": 600, "log10_per_second": {"r²SCAN+rVV10": -1.5, "HSE06-D3(BJ)": -1.4, "rev-vdW-DF2": -0.8, "RPBE": -0.9}, "spread_in_decades": 0.7}, {"celsius": 800, "log10_per_second": {"r²SCAN+rVV10": 1.2, "HSE06-D3(BJ)": 1.3, "rev-vdW-DF2": 1.8, "RPBE": 1.7}, "spread_in_decades": 0.6}, {"celsius": 1000, "log10_per_second": {"r²SCAN+rVV10": 3.1, "HSE06-D3(BJ)": 3.1, "rev-vdW-DF2": 3.5, "RPBE": 3.4}, "spread_in_decades": 0.4}]}]}, "states": {"about": "All of these are r²SCAN+rVV10's, unless a key names another method. An atom's number is its place in the cell, and a bonded neighbour is any atom within about 1.3 times the sum of the covalent radii, which at a saddle can be a mere contact. Energies count from the surface before the step, with any arriving gas far away. An imaginary wavenumber is from DFT's curvature along a direction that the optimiser's model gave, so its size is a lower limit. Bader's charges are left out where their basins were doubtful, and on a slab with covalent bonds between like atoms, where their signs can mislead. Löwdin's are on another scale, and are too positive by the electrons that their orbitals miss, as their mean shows. Atoms' moments are Hirshfeld's. A slab's gap and edges are those of the whole thin slab at its k-points, surface states and underside included, so they aren't the material's own. Those points omit Γ, so they can overstate even the slab's gap, and serve only to compare states. The dipole is the whole cell's, and is positive where its positive end is on top.", "in_order": [{"state": "the surface before the step", "is": "a minimum", "energy_eV": 0.0, "bonded_neighbours_Å": {"N145": "Sb8 2.02, Sb7 2.02", "Sb7": "N145 2.02, Si23 2.59, Si19 2.60"}, "loewdin_charges_e": {"N145": -0.75, "Sb7": 0.51, "mean of all atoms": 0.04}, "moments_muB": {"cell": 1.0, "N145": 0.61}, "gap_eV": {"r²SCAN+rVV10": 1.15, "HSE06-D3(BJ)": 1.7}, "band_edges_from_the_vacuum_eV": {"r²SCAN+rVV10": {"highest_filled": -5.45, "lowest_empty": -4.31}, "HSE06-D3(BJ)": {"highest_filled": -5.69, "lowest_empty": -3.99}}, "dipole_e_Å": -0.22}, {"state": "the path's start", "is": "a minimum", "energy_eV": 0.0}, {"state": "saddle 1", "is": "a saddle", "energy_eV": 0.27, "imaginary_wavenumber_per_cm": 197, "bonded_neighbours_Å": {"N145": "Sb7 2.05, Sb8 2.05, Si23 2.31", "Sb7": "N145 2.05, Si19 2.58, Si23 2.59"}, "loewdin_charges_e": {"N145": -0.8, "Sb7": 0.5, "mean of all atoms": 0.04}, "moments_muB": {"cell": 1.0, "N145": 0.41, "Sb7": 0.19}, "gap_eV": {"r²SCAN+rVV10": 0.78, "HSE06-D3(BJ)": 1.25}, "dipole_e_Å": -0.15, "other_bonds_since_the_reactants": "Si23–N145 formed"}, {"state": "intermediate 1", "is": "a minimum", "energy_eV": -0.37, "bonded_neighbours_Å": {"N145": "Si23 1.74, Sb7 2.07, Sb8 2.09", "Sb7": "N145 2.07, Si19 2.56, Si23 3.16"}, "loewdin_charges_e": {"N145": -0.91, "Sb7": 0.42, "mean of all atoms": 0.04}, "moments_muB": {"cell": 1.0, "Sb7": 0.59}, "gap_eV": {"r²SCAN+rVV10": 0.84, "HSE06-D3(BJ)": 1.18}, "dipole_e_Å": -0.14, "other_bonds_since_the_reactants": "Si23–N145 formed"}, {"state": "saddle 2", "is": "a saddle", "energy_eV": 0.22, "imaginary_wavenumber_per_cm": 157, "bonded_neighbours_Å": {"N145": "Si23 1.72, Sb7 2.03, Sb8 2.61", "Sb7": "N145 2.03, Si19 2.57, Sb8 2.99, Sb3 3.35"}, "loewdin_charges_e": {"N145": -0.85, "Sb7": 0.48, "mean of all atoms": 0.04}, "moments_muB": {"cell": 1.0, "N145": 0.37, "Sb7": 0.22}, "gap_eV": {"r²SCAN+rVV10": 0.71, "HSE06-D3(BJ)": 1.13}, "dipole_e_Å": -0.14, "other_bonds_since_the_reactants": "Sb7–Sb8 and Si23–N145 formed, and Sb7–Si23 parted"}, {"state": "intermediate 2", "is": "a minimum", "energy_eV": -0.64, "bonded_neighbours_Å": {"N145": "Si23 1.73, Sb11 2.08, Sb7 2.08", "Sb7": "N145 2.08, Si19 2.71, Sb8 2.96"}, "loewdin_charges_e": {"N145": -0.9, "Sb7": 0.47, "mean of all atoms": 0.04}, "moments_muB": {"cell": 1.0, "Sb11": 0.25, "Sb15": 0.23, "Si23": 0.16}, "gap_eV": {"r²SCAN+rVV10": 0.5, "HSE06-D3(BJ)": 0.75}, "dipole_e_Å": -0.08, "other_bonds_since_the_reactants": "Sb7–Sb8, Sb11–N145, Si23–Si27 and Si23–N145 formed, and Sb7–Si23 and Sb8–N145 parted"}, {"state": "saddle 3", "is": "a saddle", "energy_eV": -0.42, "imaginary_wavenumber_per_cm": 82, "bonded_neighbours_Å": {"N145": "Si23 1.70, Sb7 2.02, Sb11 2.49", "Sb7": "N145 2.02, Si19 2.65, Sb8 2.97"}, "loewdin_charges_e": {"N145": -0.85, "Sb7": 0.51, "mean of all atoms": 0.04}, "moments_muB": {"cell": 1.0, "N145": 0.29, "Si27": 0.12, "Si23": 0.11, "Sb11": 0.11}, "gap_eV": {"r²SCAN+rVV10": 0.62, "HSE06-D3(BJ)": 1.02}, "dipole_e_Å": -0.17, "other_bonds_since_the_reactants": "Sb7–Sb8, Sb11–N145 and Si23–N145 formed, and Sb7–Si23 and Sb8–N145 parted"}, {"state": "intermediate 3", "is": "a minimum", "energy_eV": -0.5, "other_bonds_since_the_reactants": "Sb7–Sb8 and Si23–N145 formed, and Sb7–Si23 and Sb8–N145 parted"}, {"state": "saddle 4", "is": "a saddle", "energy_eV": -0.48, "imaginary_wavenumber_per_cm": 115, "bonded_neighbours_Å": {"N145": "Si23 1.70, Sb7 1.99", "Sb7": "N145 1.99, Si19 2.68, Sb8 2.95"}, "loewdin_charges_e": {"N145": -0.8, "Sb7": 0.54, "mean of all atoms": 0.04}, "moments_muB": {"cell": 1.0, "N145": 0.43, "Sb7": 0.16}, "gap_eV": {"r²SCAN+rVV10": 0.84, "HSE06-D3(BJ)": 1.32}, "dipole_e_Å": -0.13, "other_bonds_since_the_reactants": "Sb7–Sb8 and Si23–N145 formed, and Sb7–Si23 and Sb8–N145 parted"}, {"state": "the path's end", "is": "a minimum", "energy_eV": -2.23, "bonded_neighbours_Å": {"N145": "Si23 1.77, Si19 1.77, Sb7 2.09", "Sb7": "N145 2.09, Sb8 2.88, Si19 3.22"}, "loewdin_charges_e": {"N145": -0.91, "Sb7": 0.45, "mean of all atoms": 0.04}, "moments_muB": {"cell": 1.0, "Sb7": 0.65}, "gap_eV": {"r²SCAN+rVV10": 0.91, "HSE06-D3(BJ)": 1.27}, "dipole_e_Å": -0.08, "other_bonds_since_the_reactants": "Sb7–Sb8, Si19–N145 and Si23–N145 formed, and Sb7–Si23 and Sb8–N145 parted"}]}, "structures": {"about": "Positions in Å of the reacting groups and the atoms that hold them, with the vacuum along +z. The slab is periodic in its plane, so two bonded atoms may be printed a cell apart. The minima and saddles are r²SCAN+rVV10's.", "the path's start": "Sb3 8.14 0.00 15.43; Sb7 7.71 3.86 15.46; Sb8 11.50 3.86 15.46; Sb11 8.15 7.68 15.44; Si19 7.77 1.92 13.75; Si23 7.72 5.79 13.74; N145 9.61 4.46 15.83", "saddle 1": "Sb3 8.13 -0.03 15.43; Sb7 7.38 3.75 15.47; Sb8 11.15 3.95 15.40; Sb11 8.20 7.67 15.48; Si19 7.70 1.86 13.73; Si23 7.87 5.72 13.86; N145 9.22 4.65 15.40", "saddle 2": "Sb3 8.15 -0.09 15.42; Sb7 8.05 3.22 15.90; Sb8 10.95 3.85 15.45; Sb11 8.13 7.80 15.45; Si19 7.70 1.87 13.75; Si23 7.93 5.87 13.81; N145 8.63 5.00 15.13", "saddle 3": "Sb3 8.16 -0.03 15.43; Sb7 8.41 3.53 15.89; Sb8 11.35 3.80 15.46; Sb11 8.17 7.67 15.52; Si19 7.84 1.98 13.81; Si23 7.69 5.88 13.67; N145 7.59 5.26 15.24", "saddle 4": "Sb3 8.13 -0.13 15.43; Sb7 8.56 3.38 15.92; Sb8 11.44 3.83 15.45; Sb11 8.14 7.63 15.43; Si19 7.84 1.88 13.82; Si23 7.67 5.75 13.71; N145 7.34 4.42 14.73", "the path's end": "Sb3 8.13 0.25 15.42; Sb7 8.92 3.84 16.26; Sb8 11.68 3.84 15.43; Sb11 8.13 7.44 15.42; Si19 7.77 2.25 13.71; Si23 7.77 5.44 13.71; N145 7.84 3.84 14.47"}, "run_times": ["relaxations with the learned potential PET-MAD and D3(BJ), 5 runs (145 atoms): 76 to 349 s each on 8 vCPUs (AMD EPYC, Intel Xeon).", "r²SCAN+rVV10 relaxation in our DFT code, with the learned potential PET-MAD choosing the steps, 5 runs (145 atoms): 235 to 2,066 s each on 16 vCPUs (AMD EPYC, Intel Xeon).", "r²SCAN+rVV10 single point in our DFT code, with a search for lower electronic states, 14 runs (145 atoms): 146 to 802 s each on 16 vCPUs (AMD EPYC, Intel Xeon).", "search for the step's paths with the learned potential PET-MAD and D3(BJ) (145 atoms): 4,235 s on 16 vCPUs (AMD EPYC).", "r²SCAN+rVV10 search for saddles and their ends in our DFT code, with the learned potential PET-MAD choosing the steps (145 atoms): 10,779 s on 16 vCPUs (Intel Xeon).", "rev-vdW-DF2 single point in our DFT code, with a search for lower electronic states (145 atoms): 114 s on 16 vCPUs (AMD EPYC).", "RPBE single point in our DFT code, with a search for lower electronic states (145 atoms): 317 s on 16 vCPUs (Intel Xeon).", "HSE06-D3(BJ) single point in our DFT code, with a search for lower electronic states (145 atoms): 23 s on one H100.", "rev-vdW-DF2 single points on 7 structures in our DFT code, with a search for lower electronic states (145 atoms): 1,927 s on 16 vCPUs (Intel Xeon).", "RPBE single points on 7 structures in our DFT code, with a search for lower electronic states (145 atoms): 1,078 s on 16 vCPUs (Intel Xeon 6975P-C).", "HSE06-D3(BJ) single points on 7 structures in our DFT code, with a search for lower electronic states (145 atoms): 149 s on one H100.", "r²SCAN+rVV10 force constants by finite differences in our DFT code, 8 runs (145 atoms): 739 to 2,384 s each on 16 vCPUs (AMD EPYC, Intel Xeon)."]}